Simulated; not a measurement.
{"formula": "NaGeVSe3", "space_group": "P2_1/m", "property": "magnetocrystalline anisotropy and orbital moments", "method": {"name": "r²SCAN with spin–orbit coupling, in the projected form, by second variation", "program": "dft", "known_error": "Our tests hardly cover such a crystal, and so don't give its error. r²SCAN has no unique form for spins that can tilt. On 60 random magnets with small cells, in the DFT code but with older PAW data and coarser k-meshes, the spin–orbit part in its multicollinear form, which we trust less, differed from the projected form's by a median of 21%, and had the other sign for 6. In the projected form, second variation came within 10% of self-consistent runs for 56 of the 58 of those that had both."}, "notes": ["These values belong to the calculated collinear order, which may well not be the real one, and another order would have others.", "The anisotropy is for 0 K, and includes the dipolar energy. We haven't tested the orbital moments against measurements.", "An element's sites are numbered as they come in the structure.", "The remaining notes are on the crystal's structure and ground state.", "r²SCAN+rVV10 can choose the wrong magnetic order, or give one to a crystal that really has none."], "caution": "Some of these results are doubtful; see the notes after them.", "structure": {"cell": {"a": 7.017, "b": 3.779, "c": 10.557, "beta": 102.7}, "sites": [["Na", "2e", 0.0565, 0.25, 0.1814], ["Ge", "2e", 0.3846, 0.25, 0.5578], ["V", "2e", 0.5399, 0.25, 0.1297], ["Se", "2e", 0.2581, 0.25, 0.942], ["Se", "2e", 0.6298, 0.25, 0.7646], ["Se", "2e", 0.7955, 0.25, 0.3592]], "relaxed_in": "r²SCAN+rVV10", "starting_structure": "a calculated one from the Open Quantum Materials Database"}, "values": {"anisotropy_constant_MJ_per_m3": 0.091, "anisotropy_energy_meV_per_magnetic_atom": 0.077, "easy_axis": "[0.09 0 1]", "hard_axis": "[1 0 0.11]", "direction_is_clear_of_the_known_error": null, "spin_magnetisation_T": 0.17, "orbital_moments_μB": {"spins along [0.09 0 1]": {"V": -0.016, "Se1": 0.005, "Se2": 0.003, "Se3": 0.001}, "spins along b": {"V": -0.015, "Se1": 0.009, "Se2": 0.002, "Se3": 0.003}}}, "ground_state": {"method": "r²SCAN+rVV10", "program": "dft", "energy_above_hull_meV_per_atom": 35, "magnetic_order": "ferromagnetic", "kind_of_order_is_decided_in_this_method": false}, "notes_on_the_results": {"notes": ["These values may be far off, even in sign, since it is an insulator whose V has 1 of one spin's d orbitals, and none of the other's, over 80% full.", "Spin–orbit coupling is added to the collinear state by second variation. In r²SCAN the spin moments within atomic spheres are V 1.87, Se1 −0.11, Se2 −0.04, Se3 −0.05 μB. Without spin–orbit coupling, and on a rough k-mesh, the gap is about 0.3 eV.", "The easiest direction comes out as [0.09 0 1]. Spins along b cost 0.077 meV per magnetic atom more, and along [1 0 0.11], the hardest, 0.319. The barrier between the first two is K = 0.091 MJ/m³, to within about 0.001 from the k-points and their smearing. In our tests on insulators semilocal functionals have missed by as much as this K, so which direction is easiest is in some doubt.", "In meV per magnetic atom, the energy along b less that along [0.09 0 1] is made of +0.085 from spin–orbit coupling in second variation and −0.008 from the dipolar fields between the atoms (without a sample's shape). Half the change in each element's spin–orbit energy is Na +0.000, Ge +0.006, V +0.052, Se +0.025. That splits what two elements cause together equally between them, and would add up to the first part if second order were exact.", "Orbital moments are means over a site's atoms, projected on orthogonalised (Löwdin) atomic orbitals, in second variation, and positive where parallel to the atom's spin.", "The anisotropy field 2|K|/M would be 1.33 T and the hardness 1.98, but no field, magnetic hardness or energy product is given as a value where μ₀M is under 0.2 T.", "The dipolar part is summed over the spin density of the run without spin–orbit coupling. It leaves out each atom's field on itself, taking an atom to be all the points that lie nearest to it. With touching spheres as the atoms, it would be −0.007 meV per magnetic atom, in place of −0.008.", "In its projected form, r²SCAN sees the spin density only along the direction that is being tested, so a tilt of the spins away from that direction has no exchange field.", "The finest k-mesh has 560 points, with a smearing of 0.05 eV. The directions are compared by their free energies at that smearing. The PAW data and the cutoff, of 495 eV, are the defaults of the DFT code.", "The remaining notes are on the crystal's structure and ground state.", "The magnetic order is undecided, since the lowest states are too close to rank with confidence.", "Calculated moments can open a gap as narrow as this crystal's in one that is really a metal, as r²SCAN's do in TaSe₂, though a real gap may also be wider."]}, "run_times": {"this_property": ["r²SCAN single point (12 atoms, 70 k-points, spin-polarised): 29 s on 4 vCPUs (Intel Xeon).", "NumPy and SciPy, dipolar sum over the spin density: 10 s on 4 vCPUs (Intel Xeon).", "r²SCAN single point with force-theorem magnetic anisotropy, continued from the converged state, 2 runs (12 atoms, 70 k-points, spin-polarised): 1.7 min and 5.2 min (560-point k-mesh for the non-self-consistent bands) on 4 vCPUs (Intel Xeon).", "Together these used 30 vCPU-minutes."]}}